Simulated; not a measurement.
{"formula": "NbBr2Cl2", "space_group": "Immm", "property": "electric field gradients and quadrupole couplings", "method": {"name": "r²SCAN+rVV10", "program": "dft", "known_error": "In our tests on 74 crystals, 83 quadrupole couplings of various elements lay typically 10% from the measured ones, and within 25% four times in five, though small ones can be far off."}, "notes": ["The gradients are for atoms at rest. Vzz is the tensor's principal value of largest size. A coupling is the size of eQVzz/h, for the isotope's tabulated quadrupole moment Q (Stone, IAEA, INDC(NDS)-0833, 2021). A site's number counts its element's sites in the structure's order.", "The remaining notes are on the crystal's structure and ground state.", "The gap of a halide in r²SCAN+rVV10 is typically 25 to 35% too narrow, by our tests."], "values": {"sites": {"Nb": {"Vzz_1e21_V_per_m2": -4.02, "asymmetry": 0.47, "isotope": "93Nb", "quadrupole_coupling_size_MHz": 31.1, "highest_NQR_line_MHz": 5.09}, "Br1": {"Vzz_1e21_V_per_m2": -19.2, "asymmetry": 0.02, "isotope": "79Br", "quadrupole_coupling_size_MHz": 143, "highest_NQR_line_MHz": 71.7}, "Br2": {"Vzz_1e21_V_per_m2": -24.8, "asymmetry": 0.44, "isotope": "79Br", "quadrupole_coupling_size_MHz": 185, "highest_NQR_line_MHz": 95.5}, "Cl": {"Vzz_1e21_V_per_m2": 4.28, "asymmetry": 0.23, "Vzz_axis": "towards a neighbouring Nb", "isotope": "35Cl", "quadrupole_coupling_size_MHz": 8.46, "highest_NQR_line_MHz": 4.27}}}, "structure": {"cell": {"a": 7.076, "b": 8.091, "c": 9.304}, "sites": [["Nb", "4e", 0.2158, 0, 0], ["Br", "4i", 0, 0, 0.2216], ["Br", "4j", 0.5, 0, 0.1925], ["Cl", "8n", 0.2407, 0.2849, 0]], "relaxed_in": "r²SCAN+rVV10", "starting_structure": "a calculated one from the Open Quantum Materials Database"}, "ground_state": {"method": "r²SCAN+rVV10", "program": "dft", "energy_above_hull_meV_per_atom": 0, "magnetic_order": "none"}, "notes_on_the_results": {"notes": ["By Löwdin's projections, Cl's p orbital along the axis of Vzz holds 1.72 electrons, and the two across it 1.80 each on average. These counts move charge from anions to cations, so they compare only between sites with like neighbours, and to about 0.03 electron. In our tests an imbalance of under 0.2 electron followed the gradient poorly.", "The remaining notes are on the crystal's structure and ground state.", "The crystal's relaxation began in space group C2/m with 10 atoms in the primitive cell, and ended within 0.03 Å of the higher symmetry of space group Immm."]}, "run_times": {"this_property": ["r²SCAN+rVV10 single point with electric field gradients (10 atoms, 144 k-points): 5 s on 16 vCPUs (AMD EPYC).", "r²SCAN+rVV10 single point (10 atoms, 144 k-points): 17 s on 16 vCPUs (Intel Xeon).", "Together these used 5.9 vCPU-minutes."]}}